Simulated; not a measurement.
{"formula": "Cu3TaTe4", "space_group": "P-43m", "property": "doping limits", "method": {"name": "r²SCAN+rVV10 supercells of the charged native defects, at one k-point, corrected for their size, and set against HSE06's band edges", "program": "VASP 6.6.1, with our DFT code for the band edges and the permittivity, and pydefect 0.10.1 for the correction", "known_error": "Where two crystals' limits differed by 0.75 eV or more, the one with the lower value had reached the higher measured carrier density in 26 of 26 p-type pairs, mostly against three oxides, and 36 of 47 n-type ones, and in wide gaps the limits can be too hopeful by 0.7 eV or more."}, "notes": ["The limits are from vacancies of Cu, Ta and Te; interstitial Cu, Ta and Te; the antisites Te on Cu, Te on Ta, Cu on Te, Ta on Te, Ta on Cu and Cu on Ta. Net charges are in brackets, with any spin. With its electrons paired, each is taken at its usual charges, or, if it has none, at growing charges of both signs, up to one that is too great for it, and beyond 4 only as far as its ions' full charges lead. Unpaired electrons are tried where one of those states has a level for them. A listed state needn't be the defect's stable one anywhere in the gap, and at a high charge may include carriers that the host traps beside it. The supercell has 48 atoms, and its images lie 10.2 Å apart. There, at one mean-value k-point, away from Γ, VASP relaxed 75 defect structures with PBEsol, and then, with r²SCAN+rVV10, each defect's best at each charge that it held. A relaxation stops, often at its first step in the second functional, once it is predicted to gain under 4 meV more in the first or 8 meV in the second, and that gain is counted. One that runs out of steps may have up to 50 meV left. The size correction (after Kumagai and Oba) uses a static permittivity of 9.2.", "A limit is the Fermi level at which the first of these native defects costs nothing, and says nothing of whether a dopant dissolves or is shallow.", "The remaining notes are on the crystal's structure and ground state.", "r²SCAN+rVV10 puts Cu's and Ag's filled d levels too high, so such a compound's gap is typically 0.6 to 1.1 eV too narrow, and can close."], "structure": {"cell": {"a": 5.903}, "sites": [["Cu", "3c", 0, 0.5, 0.5], ["Ta", "1b", 0.5, 0.5, 0.5], ["Te", "4e", 0.2409, 0.2409, 0.2409]], "relaxed_in": "r²SCAN+rVV10", "starting_structure": "a calculated one from the Materials Project"}, "values": {"host_band_gap_eV": 1.72, "p_type_limit_above_valence_band_eV": -0.28, "n_type_limit_below_conduction_band_eV": 0.25, "growth_for_these_limits": "the best for each doping"}, "ground_state": {"method": "r²SCAN+rVV10", "program": "our DFT code", "energy_above_hull_meV_per_atom": 0, "magnetic_order": "none"}, "notes_on_the_results": {"notes": ["Aligned by the mean electrostatic potential, HSE06's valence-band top lies 0.35 eV below r²SCAN+rVV10's, and its conduction-band bottom 0.12 eV above r²SCAN+rVV10's, whose gap is 1.25 eV with the supercell's settings. These values leave out spin–orbit coupling, which narrows the ground state's gap by 0.09 eV. The chemical potentials are bounded by the crystal's competing phases, calculated in our DFT code with r²SCAN+rVV10 at 0 K. Any lower form of its own formula is ignored.", "p-type limit: −0.28 eV, counted from the valence-band top into the gap, and so inside the band. Only with the Fermi level there would interstitial Cu (+) cost nothing. By HSE06's edges that is too near the edge to tell whether p-type doping is hindered. This is in the growth that favours p-type doping most, with chemical potentials, counted from the elements at 0 K, of −0.29 eV for Cu, −1.49 eV for Ta and 0.00 eV for Te, in equilibrium with elemental Te and solid TaTe₄ from the Materials Project.", "In that growth, with the Fermi level at the valence-band top, the formation energies, in the order in which the donors would pin it, are 0.28 eV for interstitial Cu (+), 2.27 eV for Te on Cu (3+), 2.45 eV for interstitial Ta (3+), 2.21 eV for Ta on Cu (2+), 2.51 eV for interstitial Ta (2+, spin 1/2), 2.53 eV for Te on Cu (2+, spin 1/2), 6.53 eV for interstitial Ta (4+, spin 1/2), 8.20 eV for interstitial Ta (5+), 1.75 eV for Te on Cu (+), 3.59 eV for the Te vacancy (2+), 2.30 eV for Ta on Cu (+, spin 1/2), 7.72 eV for Ta on Te (3+), 3.27 eV for Cu on Te (+), 3.30 eV for the Te vacancy (+, spin 1/2), 6.98 eV for Ta on Te (2+, spin 1/2) and 6.61 eV for Ta on Te (+). Where a defect costs more at a greater charge, by these energies it never takes that charge with the Fermi level in the gap. Interstitial Cu (+) has 3 Cu at 2.61 Å, 3 Te at 2.74 Å and 1 Ta at 2.89 Å.", "n-type limit: 0.25 eV, counted from the conduction-band bottom into the gap. With the Fermi level there, the Cu vacancy (−) costs nothing. By HSE06's edges that is too near the edge to tell whether n-type doping is hindered. This is in the growth that favours n-type doping most, with chemical potentials, counted from the elements at 0 K, of 0.00 eV for Cu, −0.25 eV for Ta and −0.53 eV for Te, in equilibrium with elemental Cu and solid Ta₂Te₃ from the Materials Project.", "In that growth, with the Fermi level at the conduction-band bottom, the formation energies, in the order in which the acceptors would pin it, are −0.25 eV for the Cu vacancy (−), 1.71 eV for Cu on Ta (4−), 1.38 eV for Cu on Ta (3−, spin 1/2), 2.74 eV for the Ta vacancy (4−, spin 1/2), 3.44 eV for the Ta vacancy (5−), 4.55 eV for Te on Ta (4−, spin 1/2), 5.69 eV for Te on Ta (5−), 3.54 eV for Cu on Te (3−), 3.68 eV for Te on Ta (3−), 3.02 eV for Cu on Te (2−, spin 1/2), 3.17 eV for the Te vacancy (2−), 3.22 eV for Te on Ta (2−, spin 1/2), 5.34 eV for Ta on Te (3−, spin 1), 3.87 eV for interstitial Te (2−), 4.77 eV for Ta on Te (2−, spin 1/2), 2.87 eV for Cu on Te (−, spin 1), 2.90 eV for Te on Ta (−), 2.97 eV for the Te vacancy (−, spin 1/2), 3.71 eV for interstitial Te (−, spin 1/2) and 4.62 eV for Ta on Te (−). Where a defect costs more at a greater charge, by these energies it never takes that charge with the Fermi level in the gap. Around the Cu vacancy (−), its 4 nearest Te (at first 2.59 Å away) move about 0.05 Å inwards, and its 2 nearest Ta (at first 2.95 Å away) move by under 0.05 Å on average.", "Te on Ta (+), Cu on Te (3+), Cu on Te (2+), Ta on Te (5+), Ta on Te (4+), Ta on Cu (4+) and Ta on Cu (3+) are left out, since each doesn't hold that charge here, and takes electrons from the valence band or from distant atoms. Te on Ta (7−), Te on Ta (6−) and Ta on Te (4−) are left out, since each doesn't hold that charge here, and gives electrons to the conduction band or to distant atoms. Whether a defect holds a charge was tested only in PBEsol or r²SCAN, so a state that is left out might be held with the Fermi level between r²SCAN's band edge and HSE06's. The p-type limit lies beyond r²SCAN's own band edge, so such a state could pin the Fermi level sooner. A hole or an electron in a wide orbital that is made of a band's own states is taken to move with that band's edge from r²SCAN to HSE06. The formation energies above include that change, which is 2.09 eV for interstitial Ta (5+), 1.05 eV for interstitial Ta (4+, spin 1/2), 1.05 eV for Te on Cu (2+, spin 1/2), 0.70 eV for Ta on Te (3+), 0.35 eV for Ta on Te (2+, spin 1/2), 0.23 eV for interstitial Te (2−), 0.12 eV for interstitial Te (−, spin 1/2), 0.23 eV for Te on Ta (5−), 0.12 eV for Te on Ta (4−, spin 1/2) and 0.12 eV for Ta on Te (3−, spin 1)."]}, "run_times": {"this_property": ["Our DFT code, r²SCAN single point, 2 runs (8 atoms): 6 s (54 k-points) and 14 s (256 k-points) on 4 vCPUs.", "Our DFT code, r²SCAN single point with band energies, 3 runs (8 atoms): from 7 s (5×5×5 k-mesh, bands at 4 k-points) to 19 s (54 k-points, bands at 29 k-points) on 4 vCPUs, summing to 38 s.", "Our DFT code, HSE06 single point with band energies (8 atoms, 5×5×5 k-mesh, bands at 6 k-points): 1.9 min on 16 vCPUs (Intel Xeon).", "Our DFT code, r²SCAN DFPT Γ-point phonons, permittivity and Born charges with their ground state (8 atoms, 5×5×5 k-mesh, further k-points of its own for the field's response): 22 s on 16 vCPUs (AMD EPYC).", "pydefect, finite-size charge corrections, 118 runs: 2 to 4 s each on 4 vCPUs, summing to 4.2 min.", "Its runs, timed or not, include those on the perfect crystal, and any on an element, but not those behind its hull of competing phases."]}}